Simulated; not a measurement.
{"formula": "CsTl2LaCl6", "space_group": "R3", "property": "Bader charges", "method": {"name": "r²SCAN+rVV10, with Bader's analysis of the density", "program": "our DFT code", "known_error": "In our tests on over 100 crystals, our DFT code's and VASP's mean charges of an element differed by 0.01 e in the median, and by about 0.3 e at most, in perchlorates, where our DFT code's match a calculation with all the electrons."}, "notes": ["A Bader charge is not an oxidation state: in a salt it's usually smaller, and in an alloy it also counts how the atoms share the space.", "Our own script averages the atoms' charges, and gives any maximum of the density on a bond between two like atoms of a non-metal or metalloid to those atoms.", "The values leave out spin–orbit coupling.", "The remaining notes are on the crystal's structure and ground state.", "Without spin–orbit coupling, the gap in r²SCAN+rVV10 of a halide of Tl or Pb is typically about 10% too narrow.", "With spin–orbit coupling a gap in r²SCAN+rVV10 is usually too narrow, so it needn't be nearer the real one than the gap without."], "caution": "The crystal's structure or ground state is in some doubt; see the notes after the results.", "structure": {"cell": {"a": 8.113, "c": 18.8}, "sites": [["Cs", "3a", 0, 0, 0], ["Tl", "3a", 0, 0, 0.2286], ["Tl", "3a", 0, 0, 0.75], ["La", "3a", 0, 0, 0.5279], ["Cl", "9b", 0.0577, 0.713, 0.124], ["Cl", "9b", 0.0933, 0.3913, 0.2937]], "relaxed_in": "r²SCAN+rVV10", "starting_structure": "a calculated one from the Alexandria database"}, "values": {"mean_charges_e": {"Cs": 0.88, "Tl": 0.75, "La": 2.11, "Cl": -0.75}, "mean_basin_volumes_Å3": {"Cs": 39.0, "Tl": 33.9, "La": 21.4, "Cl": 36.1}}, "ground_state": {"method": "r²SCAN+rVV10", "program": "our DFT code", "energy_above_hull_meV_per_atom": 85, "magnetic_order": "none"}, "notes_on_the_results": {"notes": ["The basins leave out 4% of the cell, where the density is under 0.001 electrons per bohr³.", "The remaining notes are on the crystal's structure and ground state.", "The crystal's relaxation moved far from the starting structure."]}, "run_times": {"this_property": ["Our DFT code, r²SCAN+rVV10 single point with Bader charges (10 atoms, 5×5×5 k-mesh): 45 s on 4 vCPUs (Intel Xeon)."]}}